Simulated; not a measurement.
{"formula": "LiYMo3O8", "space_group": "P3m1", "property": "magnetic ordering temperature, exchange couplings and magnons", "method": {"name": "r²SCAN linear response, with a classical Monte Carlo", "program": "Our DFT code and UppASD 6.0.2"}, "notes": ["These values belong to the calculated collinear order, which may well not be the real one, and another order would have others.", "The spins are turned slightly, with all the electrons free to relax, and the energy is mapped on E = −Σ J e·e over pairs of unit vectors, so a positive J favours parallel spins.", "The response leaves out the U with which the crystal was relaxed.", "The model leaves out anisotropy, which can hold a collinear order against a small gain.", "The Curie–Weiss temperature is much rougher than an ordering temperature, and can have the wrong sign where couplings compete.", "A coupling's neighbours are the number of such pairs that an atom of its first site has, on average.", "With the same couplings, quantum spins S would have mean-field and Curie–Weiss temperatures (S + 1)/S times as large as these classical ones.", "The remaining notes are on the crystal's structure and ground state.", "In r²SCAN+U, our DFT code puts Mo₂O₃, of which our lists have no measured sample, 0.2 eV per Mo below a mixture of Mo and MoO₂, with the metal at its fitted energy. VASP, whose U acts on other orbitals, puts it 0.1 eV above. So the energy of a reaction in which trivalent Mo changes its valence is unsure by a few tenths of an eV per Mo, which can bear on the energy above the hull.", "The gap in r²SCAN+U may be too narrow, but a U on Mo or W can also open a gap in a crystal that is really a metal.", "r²SCAN+U can choose the wrong magnetic order, or give one to a crystal that really has none."], "caution": "Some of these results are doubtful; see the notes after them.", "values": {"neel_temperature_K": null, "mean_field_temperature_K": null, "curie_weiss_temperature_K": -791, "model_keeps_the_order": false, "magnon_bandwidth_meV": null, "mean_spins_with_what_they_induce_μB": {"Mo": 1.54}, "chief_couplings": [{"pair": "Mo–Mo", "distance_Å": 2.97, "neighbours": 1.33, "spins": "opposed", "J_meV": -102.6}, {"pair": "Mo–Mo", "distance_Å": 2.97, "neighbours": 0.667, "spins": "parallel", "J_meV": -20.5}, {"pair": "Mo–Mo", "distance_Å": 3.13, "neighbours": 0.667, "spins": "opposed", "J_meV": -64.4}, {"pair": "Mo–Mo", "distance_Å": 3.13, "neighbours": 1.33, "spins": "half opposed", "J_meV": -7.3}, {"pair": "Mo–Mo", "distance_Å": 5.28, "neighbours": 4, "spins": "33% opposed", "J_meV": {"from": -5.8, "to": 3.0}}, {"pair": "Mo–Mo", "distance_Å": 6.09, "neighbours": 6, "spins": "67% opposed", "J_meV": {"from": -1.8, "to": 2.0}}, {"pair": "Mo–Mo", "distance_Å": 7.87, "neighbours": 12, "spins": "67% opposed", "J_meV": {"from": -0.22, "to": 0.09}}]}, "structure": {"cell": {"a": 6.094, "c": 4.976}, "sites": [["Li", "1a", 0, 0, 0], ["Y", "1b", "1/3", "2/3", 0.0587], ["Mo", "3d", 0.829, 0.171, 0.563], ["O", "1a", 0, 0, 0.3525], ["O", "1c", "2/3", "1/3", 0.7939], ["O", "3d", 0.1529, 0.8471, 0.7958], ["O", "3d", 0.5035, 0.4965, 0.3552]], "relaxed_in": "r²SCAN+U (U = 2.7 eV on Mo)", "starting_structure": "a calculated one from the Materials Project"}, "ground_state": {"method": "r²SCAN+U", "program": "our DFT code", "energy_above_hull_meV_per_atom": 83, "magnetic_order": "antiferromagnetic", "kind_of_order_is_decided_in_this_method": false}, "notes_on_the_results": {"notes": ["In this calculation it is an insulator, with a gap of 0.28 eV. That is judged on a k-mesh, between whose points so narrow a gap may close.", "All of one atom's couplings add up to: Mo +167 meV. In such a sum each counts as positive where it favours this order. The model fades them out between 7 and 14 Å, and each sum is of the faded ones, though the chief couplings are given whole. Pairs that the crystal's symmetry relates have different couplings in this order, which no Heisenberg model on a rigid lattice would give. One cause may be that the order strains the cell, so that the pairs' lengths differ from those listed by up to 0.09 Å. The couplings are therefore averaged for all but the magnons, and then add up to: Mo +68.1 meV. In the model, parallel spins lie 136 meV per spin above this order, with the structure held.", "Cooled in UppASD, the model ends in a spiral or canted state, 17 meV per spin below this order. That gain is 33.2% of the cooled state's energy. In that state the Mo–Mo pairs at 2.97 Å that are parallel in this order have a mean cosine of −0.50, and the Mo–Mo pairs at 2.97 Å that are opposed in this order have a mean cosine of −0.50.", "In a classical Monte Carlo (UppASD) it is disordered even at a twenty-fifth of the 395 K of mean field, so no ordering temperature or magnons are given.", "The response is on a k-mesh of 96 points, with a smearing of 0.05 eV.", "The remaining notes are on the crystal's structure and ground state.", "Started from a learned potential's guess instead, DFT relaxes the crystal into another form, with space group P3m1 and 11.54 Å³ per atom, which is 3 meV per atom lower.", "In its magnetic order, a distortion strains the crystal by up to 0.9% and shifts atoms by up to 0.06 Å, which is averaged out in the structure that is given.", "A U works against bonds between atoms of Mo or W, and favours moments in their place: in our tests with r²SCAN, it removed the pairs of MoO₂'s measured structure, and took the real La₂Mo₂O₇ from 9 to 67 meV per atom above the hull. Here such atoms have moments and lie near enough to bond, so those moments, the structure and any gap may be false, and the crystal may seem more stable than it is."]}, "run_times": {"this_property": ["Our DFT code, r²SCAN single point (26 atoms, 48 k-points, spin-polarised, light settings): 34 s on 16 vCPUs (AMD EPYC).", "Our DFT code, r²SCAN single point with exchange couplings (26 atoms, 96 k-points, spin-polarised): 9.1 min on 16 vCPUs (Intel Xeon).", "UppASD, classical Heisenberg Monte Carlo temperature scan with the model's ground state and spin waves (6 spins and 630 couplings per cell, supercells of some thousands of spins): 2.0 min on 2 vCPUs (AMD EPYC).", "Together these used 2.6 vCPU-hours."]}}